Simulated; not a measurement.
{"material": "amorphous SiO₂/largely crystalline HfO₂ with an oxide layer of 75% Al and 25% Sc", "family": "dipole layers between amorphous silica and largely crystalline hafnia", "design": {"dopant": "Sc", "codopant": "Al", "share": 75}, "added_cations_1e14_per_cm2": {"Al": 5.44, "Sc": 1.81}, "method": "Learned potentials made this structure. NEP89 quenched the two films, and PET-MAD relaxed them, and then, with every mass set to 25 u, melted the middle of the stack at 5000 K, held it at 3200 K for 4.5 ps, cooled it to 1400 K in 9 ps and then to 100 K, and relaxed it. r²SCAN at 500 eV (PAW, Γ point, dipole correction) then relaxed it for up to 12 steps, towards 0.12 eV/Å. Atoms tagged 0 stayed where the potentials put them, and those tagged 2 moved as one body. The undoped stacks' and crystalline oxides' values were calculated beforehand in the DFT code, with the same PAW files. A threshold shift is the vacuum step of a blank, which is the same stack with a layer of HfO₂, less this stack's.", "check_against_measurements": "This method missed its check: for six elements, differences between mean shifts were 0.32 V off, where 0.25 was allowed and predicting no change gives 0.44. That supports a large change's direction, and not its size. The other quantities are unchecked. Measured with Al alone, in other stacks: +40 mV for each 10¹⁴/cm² (Suarez-Segovia et al., IEEE Electron Device Letters), and +0.12 V for 0.56 nm of its oxide (Zheng et al., IEEE Transactions on Electron Devices, 2022). Measured with Sc alone, in other stacks: −0.05 V for a whole film of its oxide, with fixed charge taken out (Adachi et al., ECS Transactions 11(4), 157, 2007).", "limits": "There is no silicon channel, gate metal or fixed charge, and the layer was put at the interface by hand. The potentials have no explicit long-range electrostatics. PET-MAD's energies favour large dipoles more than r²SCAN's do, so it probably exaggerates differences between layers. The slab's free faces can set its gap. The melt's height is fixed by an assumed volume for each oxide, which the added thickness mostly repeats.", "note": "This is one small glass. Its step scatters from glass to glass by 0.6 to 1.2 V, depending on the layer, so only the mean of many is a prediction. A state's shares are as the DFT code divides it among the atoms, and another division would give other shares.", "zero_of_the_shifts": "The blank only adds HfO₂ to HfO₂, which should shift nothing, yet its vacuum step lies 0.26 ± 0.05 V from that of the stack with no layer, for an unknown cause. So the zero of these shifts is unsure by about that much, and those from the blank were mostly more negative than the measured ones.", "threshold_shift_of_all_cells_V": {"mean": 0.098, "standard_error": 0.076, "cells": 128, "mean_from_the_stack_with_no_layer": 0.363}, "r2SCAN": {"vacuum_step_hafnia_less_silica_eV": -0.45, "slab_gap_eV": 4.268, "highest_filled_state_shares": {"Si": 0.0, "O": 0.95, "Hf": 0.05, "Al": 0.0, "Sc": 0.0}, "lowest_empty_state_shares": {"Si": 0.0, "O": 0.41, "Hf": 0.58, "Al": 0.01, "Sc": 0.0}, "threshold_shift_V": 0.053, "largest_force_left_eV_per_angstrom": 0.042, "dopants": {"Al": {"effective_coordination_number": 4.36, "oxygen_bond_angstrom": 1.81, "share_of_its_oxygens_on_Si": 0.32, "share_of_its_oxygens_on_Hf": 0.77}, "Sc": {"effective_coordination_number": 5.15, "oxygen_bond_angstrom": 2.08, "share_of_its_oxygens_on_Si": 0.56, "share_of_its_oxygens_on_Hf": 0.56}}, "Si_O_Si_bridges": 41, "oxygens_on_one_Si": 14, "O_O_bonds": 0}, "structure_from_the_learned_potentials": {"cell_angstrom": [10.5, 10.5, 29.0], "elements": "Si O O Si Si Si Si O O Si Si O Si O O O O O O Si O O Si O O O O Si O Si O Si O O O O O O Si O O O Si O Si O Si Si O Si O Si Si O O Si O O O O O O O Si O Si O O O O O O O O O O Hf O O O O O O Hf Hf O Hf Hf Hf Hf O Hf O O Hf Hf Hf O O O O O O Hf Hf O O O O O O O Hf O O Hf O O O O O Hf O Hf O O O O O O O Hf O Hf O Hf Hf O O O Hf O Hf Hf Al Al O O Al O O O O O O Al O O O Al Sc Sc O Al", "tags": "11100111110010101000110110011010100010101011100001110010100110110111010111121121121111111211121121112122112111212211122121112212122112112111221111111111111111111111", "positions_angstrom": [[1.909, 7.949, 13.199], [4.731, 4.89, 10.127], [2.706, 8.69, 11.971], [3.596, 3.694, 6.424], [5.059, 10.08, 8.244], [9.099, 4.095, 11.719], [3.882, 6.004, 10.889], [9.343, 7.992, 10.587], [2.655, 6.652, 13.922], [4.08, 8.874, 11.048], [6.963, 6.134, 8.011], [6.933, 4.547, 8.302], [9.22, 9.654, 10.674], [4.485, 0.013, 5.033], [8.893, 2.618, 12.403], [4.47, 0.942, 7.548], [8.823, 5.196, 12.877], [0.477, 1.61, 7.691], [4.698, 9.013, 7.096], [1.615, 8.083, 6.883], [4.2, 7.456, 10.262], [10.465, 5.904, 9.107], [4.222, 6.594, 6.377], [1.378, 3.683, 19.407], [8.071, 3.958, 10.466], [10.227, 4.294, 7.033], [6.672, 10.283, 8.41], [9.557, 0.047, 13.685], [3.698, 0.803, 12.292], [5.058, 1.201, 6.03], [0.081, 4.341, 11.177], [3.952, 9.093, 5.632], [9.649, 10.273, 12.103], [4.401, 7.62, 5.096], [2.312, 8.982, 5.674], [0.42, 6.954, 6.81], [4.507, 6.115, 12.393], [8.428, 6.353, 7.309], [4.433, 3.428, 9.502], [5.656, 6.439, 7.119], [9.967, 10.469, 9.521], [4.059, 3.789, 7.971], [3.173, 2.286, 11.986], [3.352, 2.632, 10.397], [7.26, 3.288, 9.228], [4.502, 2.638, 5.58], [7.608, 0.792, 7.511], [0.862, 3.185, 7.508], [8.03, 2.126, 8.383], [7.672, 7.86, 10.611], [1.578, 2.418, 12.394], [0.971, 4.953, 9.978], [9.959, 5.845, 7.549], [2.048, 3.235, 6.408], [7.572, 9.514, 10.623], [10.395, 0.1, 7.945], [7.008, 7.052, 9.384], [1.39, 3.783, 8.935], [3.802, 5.15, 5.775], [4.361, 9.853, 9.731], [4.78, 8.146, 15.174], [8.996, 0.065, 7.082], [3.921, 3.386, 12.902], [7.575, 1.976, 13.045], [0.916, 9.347, 7.684], [1.133, 2.362, 13.947], [5.84, 2.627, 9.619], [5.207, 9.088, 12.255], [6.688, 1.162, 6.195], [2.28, 5.652, 10.671], [2.917, 7.122, 7.292], [7.362, 7.321, 12.115], [3.441, 10.258, 19.856], [4.181, 7.356, 17.835], [1.464, 7.754, 17.053], [6.762, 0.267, 23.967], [2.313, 0.931, 16.457], [9.317, 8.137, 16.97], [8.692, 6.043, 22.326], [0.731, 0.653, 19.587], [0.468, 7.57, 12.629], [9.956, 4.003, 21.585], [9.465, 5.445, 19.202], [9.998, 0.948, 17.935], [2.128, 4.053, 17.522], [0.95, 2.273, 17.174], [3.088, 7.288, 15.896], [8.188, 4.297, 18.19], [0.188, 2.424, 20.574], [5.29, 5.844, 22.836], [0.486, 5.254, 17.169], [5.623, 2.306, 21.138], [8.591, 4.588, 16.09], [3.602, 9.435, 22.794], [6.84, 10.296, 18.96], [10.328, 5.949, 21.109], [7.629, 7.622, 21.62], [9.207, 7.635, 20.156], [0.623, 3.755, 14.606], [8.35, 1.003, 16.833], [6.674, 4.845, 23.81], [5.745, 5.42, 14.62], [0.394, 7.544, 22.09], [5.522, 9.886, 22.776], [5.643, 6.572, 19.078], [6.487, 8.388, 19.784], [7.436, 2.71, 21.877], [6.191, 6.176, 21.041], [7.147, 6.434, 17.663], [3.617, 7.552, 20.408], [2.014, 2.506, 21.711], [9.284, 2.712, 18.93], [2.766, 0.578, 21.539], [6.088, 7.914, 22.946], [3.464, 2.517, 17.113], [10.346, 7.06, 18.232], [1.806, 8.758, 14.668], [6.408, 0.299, 21.159], [4.648, 4.13, 21.813], [1.017, 8.184, 19.483], [3.536, 6.575, 23.338], [2.947, 4.086, 20.685], [6.37, 4.461, 19.048], [2.916, 8.652, 18.859], [8.571, 9.301, 22.238], [9.915, 0.835, 21.682], [6.466, 3.334, 16.658], [8.927, 2.43, 23.916], [3.441, 9.732, 16.933], [1.863, 5.669, 21.304], [4.482, 1.321, 22.363], [5.103, 2.909, 18.228], [0.066, 1.162, 14.186], [8.204, 0.959, 22.797], [4.031, 2.394, 19.904], [10.217, 9.41, 20.88], [8.328, 4.086, 23.011], [0.61, 10.242, 16.689], [8.781, 10.231, 19.221], [6.391, 1.362, 12.223], [2.486, 7.702, 22.094], [1.481, 9.633, 21.842], [6.811, 1.427, 15.805], [9.184, 7.132, 13.382], [10.279, 4.981, 15.54], [5.203, 0.261, 12.917], [9.641, 9.152, 14.459], [7.563, 7.424, 14.777], [0.298, 8.646, 15.78], [10.253, 6.637, 15.002], [8.081, 0.714, 14.024], [6.613, 9.136, 17.062], [5.564, 0.831, 17.28], [2.429, 1.768, 14.742], [6.503, 1.858, 19.288], [7.604, 7.755, 16.525], [3.092, 5.259, 16.048], [5.467, 0.222, 14.73], [7.039, 2.935, 14.265], [5.096, 9.635, 16.183], [5.854, 7.29, 13.57], [3.868, 4.937, 13.987], [3.737, 4.668, 18.779], [6.988, 4.411, 15.27]]}, "structure_after_r2SCAN": {"cell_angstrom": [10.5, 10.5, 29.0], "elements": "Si O O Si Si Si Si O O Si Si O Si O O O O O O Si O O Si O O O O Si O Si O Si O O O O O O Si O O O Si O Si O Si Si O Si O Si Si O O Si O O O O O O O Si O Si O O O O O O O O O O Hf O O O O O O Hf Hf O Hf Hf Hf Hf O Hf O O Hf Hf Hf O O O O O O Hf Hf O O O O O O O Hf O O Hf O O O O O Hf O Hf O O O O O O O Hf O Hf O Hf Hf O O O Hf O Hf Hf Al Al O O Al O O O O O O Al O O O Al Sc Sc O Al", "tags": "11100111110010101000110110011010100010101011100001110010100110110111010111121121121111111211121121112122112111212211122121112212122112112111221111111111111111111111", "positions_angstrom": [[1.872, 7.666, 13.032], [4.684, 4.704, 10.163], [2.684, 8.454, 11.844], [3.596, 3.694, 6.424], [5.059, 10.08, 8.244], [9.068, 3.909, 11.688], [3.856, 5.882, 10.825], [9.384, 7.966, 10.291], [2.583, 6.35, 13.744], [4.052, 8.696, 10.934], [6.963, 6.134, 8.011], [6.933, 4.547, 8.302], [9.306, 9.586, 10.597], [4.485, 0.013, 5.033], [8.895, 2.35, 12.175], [4.47, 0.942, 7.548], [8.767, 4.896, 12.946], [0.477, 1.61, 7.691], [4.698, 9.013, 7.096], [1.615, 8.083, 6.883], [4.176, 7.294, 10.119], [10.441, 5.868, 9.114], [4.222, 6.594, 6.377], [1.381, 3.316, 19.17], [8.004, 3.931, 10.47], [10.227, 4.294, 7.033], [6.672, 10.283, 8.41], [9.58, -0.207, 13.574], [3.672, 0.536, 12.121], [5.058, 1.201, 6.03], [0.039, 4.264, 11.169], [3.952, 9.093, 5.632], [9.89, 10.048, 12.02], [4.401, 7.62, 5.096], [2.312, 8.982, 5.674], [0.42, 6.954, 6.81], [4.516, 5.987, 12.307], [8.428, 6.353, 7.309], [4.4, 3.287, 9.461], [5.656, 6.439, 7.119], [9.987, 10.524, 9.51], [4.059, 3.789, 7.971], [3.115, 2.012, 11.828], [3.316, 2.395, 10.25], [7.229, 3.27, 9.208], [4.502, 2.638, 5.58], [7.608, 0.792, 7.511], [0.862, 3.185, 7.508], [8.03, 2.126, 8.383], [7.741, 7.837, 10.527], [1.511, 2.098, 12.214], [0.929, 4.913, 9.988], [9.959, 5.845, 7.549], [2.048, 3.235, 6.408], [7.654, 9.489, 10.682], [10.395, 0.1, 7.945], [6.96, 7.078, 9.349], [1.39, 3.783, 8.935], [3.802, 5.15, 5.775], [4.334, 9.743, 9.678], [4.772, 7.857, 14.962], [8.996, 0.065, 7.082], [3.838, 3.128, 12.746], [7.575, 1.701, 12.818], [0.916, 9.347, 7.684], [1.12, 2.082, 13.786], [5.834, 2.542, 9.553], [5.222, 8.853, 12.094], [6.688, 1.162, 6.195], [2.246, 5.571, 10.688], [2.917, 7.122, 7.292], [7.504, 7.18, 11.995], [3.476, 9.884, 19.636], [4.172, 7.021, 17.604], [1.469, 7.428, 16.872], [6.747, -0.103, 23.727], [2.301, 0.591, 16.235], [9.294, 7.807, 16.827], [8.677, 5.673, 22.087], [0.739, 0.304, 19.351], [0.421, 7.295, 12.451], [9.941, 3.633, 21.346], [9.453, 5.067, 18.958], [9.986, 0.592, 17.706], [2.144, 3.708, 17.298], [0.95, 1.926, 16.948], [3.084, 6.992, 15.704], [8.163, 3.929, 17.972], [0.184, 2.057, 20.341], [5.275, 5.473, 22.597], [0.537, 4.934, 16.977], [5.603, 1.951, 20.903], [8.636, 4.294, 15.9], [3.588, 9.064, 22.555], [6.822, 9.925, 18.764], [10.31, 5.574, 20.877], [7.614, 7.251, 21.381], [9.204, 7.257, 19.922], [0.691, 3.509, 14.426], [8.377, 0.624, 16.543], [6.66, 4.474, 23.571], [5.794, 5.124, 14.416], [0.38, 7.174, 21.851], [5.507, 9.516, 22.537], [5.583, 6.168, 18.87], [6.483, 8.007, 19.574], [7.421, 2.34, 21.638], [6.182, 5.79, 20.81], [7.103, 6.064, 17.468], [3.618, 7.172, 20.164], [1.999, 2.136, 21.472], [9.274, 2.346, 18.69], [2.752, 0.208, 21.3], [6.073, 7.544, 22.707], [3.47, 2.181, 16.859], [10.342, 6.715, 18.046], [1.779, 8.478, 14.489], [6.393, -0.071, 20.92], [4.633, 3.76, 21.574], [1.021, 7.834, 19.282], [3.521, 6.204, 23.099], [2.931, 3.724, 20.454], [6.348, 4.074, 18.847], [2.909, 8.302, 18.631], [8.556, 8.93, 21.998], [9.9, 0.465, 21.442], [6.514, 3.019, 16.441], [8.912, 2.06, 23.676], [3.445, 9.396, 16.723], [1.848, 5.299, 21.065], [4.468, 0.95, 22.124], [5.11, 2.536, 17.986], [-0.024, 0.978, 14.144], [8.189, 0.589, 22.558], [4.021, 2.042, 19.652], [10.205, 9.039, 20.662], [8.314, 3.716, 22.772], [0.619, 9.884, 16.506], [8.767, 9.872, 18.987], [6.33, 1.176, 12.028], [2.471, 7.332, 21.855], [1.466, 9.263, 21.603], [6.832, 1.121, 15.574], [9.186, 6.879, 13.309], [10.315, 4.709, 15.36], [5.199, 0.027, 12.73], [9.626, 8.886, 14.335], [7.575, 7.142, 14.663], [0.292, 8.294, 15.619], [10.31, 6.397, 14.894], [8.047, 0.383, 13.736], [6.576, 8.797, 16.886], [5.567, 0.512, 17.033], [2.414, 1.413, 14.516], [6.5, 1.49, 19.06], [7.58, 7.422, 16.406], [3.125, 4.957, 15.834], [5.47, -0.076, 14.52], [7.099, 2.64, 14.069], [5.098, 9.345, 15.98], [5.896, 7.049, 13.428], [3.885, 4.686, 13.828], [3.736, 4.347, 18.563], [7.052, 4.124, 15.046]]}, "run_times": ["melt and quench of 2 cells with the learned potential PET-MAD, 64 runs (164 atoms): 2,439 to 7,395 s each on 4 vCPUs (AMD EPYC, Intel Xeon).", "r²SCAN relaxation, 128 runs (164 atoms): 96 to 941 s each on 16 vCPUs (AMD EPYC, Intel Xeon).", "HSE06 single point, 4 runs (164 atoms): 360 to 808 s each on 16 vCPUs (AMD EPYC, Intel Xeon)."]}